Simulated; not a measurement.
{"formula": "Tb3CuSiSe7", "space_group": "P6_3", "property": "point defect", "of": {"defect": "Sm on Tb's site"}, "method": {"name": "HSE06 supercell at one k-point, with the atoms held where r²SCAN left them after a search in PBEsol, and corrected for its size, with the 4f electrons of Sm held in the core, as many as Sm³⁺ has", "program": "VASP 6.6.1, with our DFT code for the band gap and the permittivities, and pydefect 0.10.1 for the correction", "known_error": "This sort of defect wasn't checked systematically, but donors' levels deeper than 0.1 eV were 0.3 eV from measured ones on average, and anion vacancies' 0.5 eV; any level at which the 4f shell of Sm gains or loses an electron is missing, and so is any charge that needs one."}, "notes": ["Charges from +2 to −2 were calculated, in a supercell of 48 atoms whose images lie 10.3 Å apart. There, at one mean-value k-point, away from Γ, VASP relaxed 15 defect structures with PBEsol, and then, with r²SCAN, the best at each charge that the defect held. A relaxation stops, often at its first step in the second functional, once it is predicted to gain under 4 meV more in the first or 8 meV in the second, and that gain is counted. One that runs out of steps may have up to 50 meV left. The size correction (after Kumagai and Oba) uses a static permittivity of 15.8 to 17.4 by axis.", "The 4f electrons of Sm are held in the core, so any band edge, level or trapping that they would bring is left out.", "An electron that might trap itself beside it wasn't sought. Only the nearest neighbours are listed, so longer bonds may be left out.", "The remaining notes are on the crystal's structure and ground state.", "Tb is calculated as trivalent, with its 4f electrons held in the core, so their moment and levels are left out. Its PAW file is pslibrary's, regenerated with an added f projector that was set by agreement with VASP.", "r²SCAN puts Cu's and Ag's filled d levels too high, so such a compound's gap is typically 0.6 to 1.1 eV too narrow, and can close."], "structure": {"cell": {"a": 10.329, "c": 6.017}, "sites": [["Tb", "6c", 0.1328, 0.3562, 0], ["Cu", "2a", 0, 0, 0.452], ["Si", "2b", "1/3", "2/3", 0.5903], ["Se", "2b", "1/3", "2/3", 0.2162], ["Se", "6c", 0.0985, 0.2595, 0.468], ["Se", "6c", 0.1017, 0.5794, 0.7425]], "relaxed_in": "r²SCAN", "starting_structure": "a calculated one from the Materials Project"}, "values": {"host_band_gap_eV": 2.35, "stable_charges": [0], "transition_levels": []}, "ground_state": {"method": "r²SCAN", "program": "our DFT code", "energy_above_hull_meV_per_atom": 0, "magnetic_order_without_4f_moments": "none"}, "notes_on_the_results": {"notes": ["VASP then ran HSE06 on one of the defect's structures and on the perfect cell, with the atoms held. Those are the states that were stable in r²SCAN or might become so, and the hybrid hasn't tested any other charge. The valence-band top is the perfect cell's highest level, moved by r²SCAN's step from its k-point to the true top, and the gap of 2.4 eV is HSE06's by our DFT code. The 4f electrons of Tb are held in the core, so any band edge, level or trapping that they would bring is left out.", "The defect is neutral at every Fermi level, with no level found in the gap. No positive state was found to be stable in the gap. No negative state was found to be stable in the gap.", "Counting from the valence-band top, the study from r²SCAN's energies, in the same gap, has no level in the gap.", "At a charge of 0, it has 8 Se at 2.90 to 3.32 Å and 1 Cu at 3.23 Å, where Tb had 8 Se at 2.87 to 3.32 Å and 1 Cu at 3.23 Å."]}, "run_times": {"this_property": ["Our DFT code, r²SCAN single point (24 atoms, 36 k-points): 37 s on 4 vCPUs (Intel Xeon).", "Our DFT code, HSE06 single point with band energies (24 atoms, 36 k-points, bands at 2 k-points): 7.5 min on 32 vCPUs (Intel Xeon).", "Our DFT code, r²SCAN single point with band energies (24 atoms, 45 k-points, bands at 4 k-points): 41 s on 4 vCPUs (Intel Xeon).", "Our DFT code, r²SCAN DFPT Γ-point phonons, permittivity and Born charges with their ground state (24 atoms, 45 k-points, 288-point k-mesh for the field's response in a reduced basis): 69 min on 16 vCPUs (AMD EPYC).", "pydefect, finite-size charge corrections, 15 runs: 2 to 4 s each on 4 vCPUs (AMD EPYC), summing to 42 s.", "Its runs, timed or not, include those on the perfect crystal, and the semilocal search for the defect's structures."]}}